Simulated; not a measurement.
{"formula": "Sr2LuCrO6", "space_group": "C2/m", "property": "effective masses", "method": {"name": "r²SCAN+U without spin–orbit coupling or phonons, as the bare bands' conductivity masses, averaged over each edge's carriers at 300 K", "program": "The DFT code and BoltzTraP2 26.3.1"}, "notes": ["A carrier's mass is the harmonic mean over directions.", "The distance to the next band is the least at one k-point, among the states within 0.1 eV of the edge.", "A density-of-states mass is that of one band with both spins which would hold as many carriers.", "r²SCAN puts lutetium's filled 4f level too high, so it may form the valence top here or mix into it, where a real crystal's doesn't.", "The moments are held in their order, which a real crystal may have lost at 300 K. Another order, even of nearly the same energy, can halve or double a heavy mass.", "These masses can depend strongly on the U, and with the same U two codes differed by a quarter in one of our tests. Real carriers in such a crystal may hop as small polarons, which are left out.", "Coordinates of k are in the reciprocal axes of the conventional cell.", "The remaining notes are on the crystal's structure and ground state.", "r²SCAN+U can choose the wrong magnetic order, or give one to a crystal that really has none.", "With a U, an order of the d orbitals can distort a crystal far more than it really does."], "caution": "Some of these results are doubtful; see the notes after them.", "values": {"electron_mass_mₑ": 1.5, "electron_masses_by_direction_mₑ": {"normal to the bc plane": 0.96, "along c": 2.1, "along b": 2.2}, "electron_density_of_states_mass_mₑ": 3.0, "effective_density_of_conduction_states_at_300_K_per_cm3": 1.3e+20, "conduction_bottom_at": "near k = (0.19, 0.21, −0.2)", "distance_to_the_next_conduction_band_of_its_spin_eV": 0.0, "distance_to_the_conduction_bottom_of_the_other_spin_eV": 0.96, "hole_mass_mₑ": 4.1, "hole_masses_by_direction_mₑ": {"along b": 3.1, "at 3° from the normal to the bc plane": 4.2, "at 3° from c": 6.2}, "hole_density_of_states_mass_mₑ": 4.6, "effective_density_of_valence_states_at_300_K_per_cm3": 2.5e+20, "valence_top_at": "near k = (0.01, 0.46, 0.49)", "distance_to_the_next_valence_band_of_its_spin_eV": 0.47, "distance_to_the_valence_top_of_the_other_spin_eV": 0.35}, "structure": {"cell": {"a": 9.684, "b": 5.676, "c": 5.712, "beta": 125.81}, "sites": [["Sr", "4i", 0.2479, 0, 0.7423], ["Lu", "2a", 0, 0, 0], ["Cr", "2d", 0, 0.5, 0.5], ["O", "4i", 0.2732, 0, 0.2144], ["O", "8j", 0.0316, 0.2643, 0.2988]], "relaxed_in": "r²SCAN+U (U = 1 eV on Cr)", "starting_structure": "a calculated one from the Alexandria database"}, "ground_state": {"method": "r²SCAN+U", "program": "dft", "energy_above_hull_meV_per_atom": 92, "magnetic_order": "ferromagnetic"}, "notes_on_the_results": {"notes": ["HSE06 puts the conduction bottom at zone-boundary point k = (0.5, 0.5, −0.5), so the electrons' masses may differ from these.", "HSE06 puts the valence top near k = (0.63, 0, −0.02), so the holes' masses may differ from these.", "The gap of these bands, 0.32 eV, is well under HSE06's, 1.53, but HSE06 can overstate the gaps of such compounds, so either may be the nearer.", "The real crystal may be a metal, without these band edges.", "The remaining notes are on the crystal's structure and ground state.", "The crystal's relaxation began in space group Fm-3m with 10 atoms in the primitive cell, and didn't keep that symmetry.", "In our tests on oxides of tetravalent or pentavalent Cr, so narrow a gap in r²SCAN with a U was typically a quarter of HSE06's. So it may be several times too narrow, though the only one that we could set against measurement was too wide."], "on_the_method": {"known_error": "We have no test on magnets or on bands as narrow as its holes', whose masses depend strongly on the functional and the U, and whose real carriers often hop as small polarons."}}, "run_times": {"this_property": ["r²SCAN+U single point with band energies, 6 runs (10 atoms, 300 k-points, spin-polarised): from 13 s (bands at 121 k-points) to 28 s (bands at 320 k-points) on 16 vCPUs (Intel Xeon), summing to 2.2 min.", "BoltzTraP2, band interpolation and Boltzmann transport (10 atoms, 8 bands, 641 irreducible k-points): 14 s on 4 vCPUs (Intel Xeon).", "Together these used 36 vCPU-minutes."]}}